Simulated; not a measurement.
{"formula": "Ti3Nb2", "space_group": "I4/mmm", "property": "electric field gradients and quadrupole couplings", "method": {"name": "r²SCAN", "program": "dft", "known_error": "In our tests on 74 crystals, none a known magnet or with a U, 83 quadrupole couplings lay typically 10% from the measured ones, but small ones can be far off, and in four salts with nearly degenerate d orbitals Fe's Mössbauer splittings were mostly 1.6 to 3 times too large."}, "notes": ["The gradients are for atoms at rest. Vzz is the tensor's principal value of largest size. A coupling is the size of eQVzz/h, for the isotope's tabulated quadrupole moment Q (Stone, IAEA, INDC(NDS)-0833, 2021). A site's number counts its element's sites in the structure's order.", "The gradients are those of the magnetic state, whose order, uneven filling of the orbitals or slight distortion can give a site a gradient or an asymmetry that the structure's symmetry forbids. Where it makes a site's atoms differ, the largest is given. An NQR line leaves out the hyperfine field of that order, which would split it."], "caution": "Some of these results are doubtful; see the notes after them.", "structure": {"cell": {"a": 3.334, "c": 15.979}, "sites": [["Ti", "2a", 0, 0, 0], ["Ti", "4e", 0, 0, 0.1964], ["Nb", "4e", 0, 0, 0.3998]], "relaxed_in": "r²SCAN", "starting_structure": "a calculated one from the Alexandria database"}, "values": {"sites": {"Ti1": {"Vzz_1e21_V_per_m2": 0.38, "asymmetry": 0.83, "isotope": "49Ti", "quadrupole_coupling_size_MHz": 2.28, "highest_NQR_line_MHz": 0.452}, "Ti2": {"Vzz_1e21_V_per_m2": -0.36, "asymmetry": 0.95, "isotope": "49Ti", "quadrupole_coupling_size_MHz": 2.13, "highest_NQR_line_MHz": 0.411}, "Nb": {"Vzz_1e21_V_per_m2": 2.78, "asymmetry": 0.56, "Vzz_axis": "along c", "isotope": "93Nb", "quadrupole_coupling_size_MHz": 21.5, "highest_NQR_line_MHz": 3.49}}}, "ground_state": {"method": "r²SCAN", "program": "dft", "energy_above_hull_meV_per_atom": 78, "magnetic_order": "antiferromagnetic"}, "notes_on_the_results": {"notes": ["By Löwdin's projections, Nb's d orbitals hold 4.57 electrons, and dxy + dx²−y² − (dxz + dyz)/2 − dz² is +0.02, with z along the axis of Vzz. These counts move charge from anions to cations, so they compare only between sites with like neighbours, and to about 0.03 electron. A positive imbalance makes Vzz more positive, but uneven p orbitals, which aren't counted, often outweigh it.", "At Ti1 and Ti2, a coarser mesh of k-points may change the gradient by up to a quarter, or by 0.04 × 10²¹ V/m² where it is small.", "Where the asymmetry is near 1, Vzz's sign and axis say little.", "The remaining notes are on the crystal's structure and ground state.", "Only some starts reach its moments, and DFT often gives such a metal moments that the real one lacks, so this one's may not be real.", "In its magnetic order, a distortion strains the crystal by up to 0.3%, which is averaged out in the structure that is given."]}, "run_times": {"this_property": ["r²SCAN single point with electric field gradients, 2 runs (10 atoms, spin-polarised): 38 s (1,080 k-points) and 63 s (2,304 k-points) on 16 vCPUs (AMD EPYC).", "r²SCAN single point (10 atoms, 512 k-points, spin-polarised): 2.8 min on 16 vCPUs (AMD EPYC).", "Together these used 72 vCPU-minutes."]}}